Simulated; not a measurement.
{"formula": "TaVO4", "space_group": "C2/m", "property": "surface energy and band edges", "of": {"face": "(0 0 1)", "termination": "2 O, with VO at 0.37 Å beneath it as cut"}, "method": {"name": "r²SCAN+U (U = 1 eV on V) on a slab, with HSE06 for the band edges that are marked so", "program": "dft", "known_error": "Magnets with a gap are untested, and on ten faces of other crystals ionisation energies were on average 0.8 eV too low in r²SCAN and 0.4 eV off in HSE06, and up to 1.7 and 1.1 too low. No slab in those tests had a U."}, "notes": ["The slab was started in the crystal's magnetic order, and no other was tried at the face.", "The moments are sizes, for each element's outermost atoms, however deep those lie. Each is within a sphere whose radius is about 0.4 of its atom's shortest bond, so a change in that bond at the face changes the value by that alone.", "The cut breaks 8.3 Ta–O (2.27 Å) and 8.3 V–O (2.12 Å) bonds per nm², for the two new faces together.", "In the slab's middle, the orbitals that have a U started from the crystal's own filling. Near its faces they went on from a thinner slab's, which had started from that too. The free atoms were slightly shaken. The outer ions' other fillings weren't searched, and one may lie lower.", "The slab is bare and stoichiometric. A learned potential (PET-OMat) chose its cut and starting positions, from which r²SCAN+U relaxed it, with its middle held. A reconstruction may have been missed.", "The values leave out spin–orbit coupling.", "The remaining notes are on the crystal's structure and ground state.", "In our tests on oxides, the gap in r²SCAN with a U missed measured ones by 0.5 eV on average, and was about as often too wide as too narrow.", "r²SCAN+U can choose the wrong magnetic order, or give one to a crystal that really has none."], "caution": "Some of these results are doubtful; see the notes after them.", "values": {"surface_energy_J_per_m2": 0.89, "ionisation_energy_eV": 5.25, "electron_affinity_eV": 3.63, "ionisation_energy_hse06_eV": 6.11, "electron_affinity_hse06_eV": 2.97, "gap_at_face_eV": 1.62, "tensile_surface_stress_averaged_over_directions_N_per_m": 4.0, "outer_atoms_move_out_from_slab_middle_A": {"O": 0.0}, "moment_within_spheres_of_topmost_atoms_μB": {"V": 1.48}, "their_moment_within_spheres_in_the_crystal_μB": {"V": 1.47}}, "structure": {"cell": {"a": 12.602, "b": 3.835, "c": 6.67, "beta": 107.69}, "sites": [["Ta", "4i", 0.1034, 0, 0.224], ["V", "4i", 0.1994, 0, 0.8089], ["O", "4i", 0.0541, 0, 0.8663], ["O", "4i", 0.1397, 0, 0.5094], ["O", "4i", 0.255, 0, 0.1427], ["O", "4i", 0.3657, 0, 0.7973]], "relaxed_in": "r²SCAN+U (U = 1 eV on V)", "starting_structure": "a calculated one from the Alexandria database", "slab": {"atoms": 72, "thickness_A": 19.1, "surface_cell": {"a": 6.59, "b": 7.67, "gamma": 73.1}}}, "ground_state": {"method": "r²SCAN+U", "program": "dft", "energy_above_hull_meV_per_atom": 19, "magnetic_order": "antiferromagnetic", "kind_of_order_is_decided_in_this_method": false}, "notes_on_the_results": {"notes": ["In HSE06 the crystal and the slab may have their open shells in different states, so its band edges are less sure.", "The remaining notes are on the crystal's structure and ground state.", "The crystal lies 19 meV per atom above another structure of this formula, one from the Materials Project in space group I4_1md."]}, "run_times": {"this_property": ["The learned potential PET-OMat, first guess at the structure, which DFT may not use (24 atoms): 9 s on 4 vCPUs (AMD EPYC).", "The learned potential PET-OMat, screening and relaxations of candidate slabs, 5 runs: from 11 s (at most 96 atoms) to 8.2 min (at most 96 atoms, 12 faces) on 16 vCPUs (AMD EPYC), summing to 17 min.", "r²SCAN+U relaxation in a fixed cell, 9 runs (spin-polarised): from 31 s (24 atoms, 39 k-points, 5 steps) to 13 min (144 atoms, 3 k-points, cell with vacuum, 7 steps) on 16 vCPUs (AMD EPYC), summing to 30 min.", "r²SCAN+U relaxation in a fixed cell, 2 runs (216 atoms, 3 k-points, spin-polarised, cell with vacuum, 6 steps): 6.8 to 14 min each on 32 vCPUs (AMD EPYC).", "r²SCAN+U single point, 15 runs (spin-polarised): from 11 s (24 atoms, 48 k-points) to 4.0 min (216 atoms, 3 k-points, cell with vacuum) on 16 vCPUs (AMD EPYC), summing to 23 min.", "r²SCAN+U single point with band energies, 5 runs (spin-polarised): from 9 s (24 atoms, 24 k-points, bands at 1 k-point) to 14 min (216 atoms, 3 k-points, bands at 11 k-points, cell with vacuum) on 16 vCPUs (AMD EPYC), summing to 31 min.", "HSE06 single point with band energies (24 atoms, 24 k-points, bands at 3 k-points, spin-polarised): 66 s on 16 vCPUs (AMD EPYC).", "HSE06 single point, 2 runs (48 atoms, 4 k-points, spin-polarised, cell with vacuum): 38 to 45 min each on 16 vCPUs (AMD EPYC).", "HSE06 single point, out of memory, 2 runs (144 atoms, 2 k-points, spin-polarised, cell with vacuum): 20 to 21 s each on 16 vCPUs (AMD EPYC).", "Together these used 61 vCPU-hours.", "These runs were for 4 cuts of its faces together."]}}